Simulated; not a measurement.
{"material": "A free film of θ (C2/m) Al2O3 with (100) faces, 6 layers of cations thick, in a 2×1 cell, at its crystal's own lattice, with 2 × (O replaced by 2 F) on each face of the cell", "series": ["A free film of θ (C2/m) Al2O3 with (100) faces, 6 layers of cations thick, in a 2×1 cell, at its crystal's own lattice, with both faces ended alike. What changes is the ending.", "A free film of θ (C2/m) Al2O3 with (100) faces, 6 layers of cations thick, in a 2×1 cell, at its crystal's own lattice, with n × (O replaced by 2 F) on each face of the cell. What changes is the number n."], "method": "Plane-wave PAW DFT in VASP 6.6.1, with static nuclei and a 600 eV cutoff, on a neutral periodic film of Al24O32F8 with 14 Å of vacuum and a dipole correction. It was cut from the crystal's r²SCAN+rVV10 structure (indexed on a cell of 11.771, 2.904 and 5.610 Å at 90.0°, 104.0° and 90.0°), with a face of 5.807 × 5.610 Å at 90.0°. Energies are on a 2×2 k-mesh that is shifted off Γ. Levels are on a 2×2 one with Γ, which can miss a band's edge, and so are HSE06's energies, as differences from r²SCAN+rVV10's. One-shot HSE06 is HSE06's energy and levels on r²SCAN+rVV10's orbitals, without self-consistency. There is no vibrational energy, substrate or electrode. The learned potential PET-MAD, with an electrostatic term of ours, relaxed 735 arrangements of a face on 2 cuts of the crystal, with the inside held, and then 38 whole films. It also relaxed 1 start made from the forms that like films take at another thickness or strain, in a smaller cell or in a like compound. With steps from PET-MAD, r²SCAN+rVV10 relaxed 7 structures, and this is the lowest that keeps the phase. The others ended +2.27, +2.32, +2.37, +3.02, +3.05 and +3.08 eV from it. No larger cell was searched, and no other phase unless this film or a like one fell into it. Its cations were cut only as they can be in the face's smallest cell. Every atom was free, with no symmetry. The other functionals' values are single points on that structure and on its crystal's. By our own marks, a film keeps its phase if at most a twentieth of its middle layers' bonds break, as few are new, and as vectors they lie within 0.35 Å of the crystal's on average. A bond that moves by over 1.2 Å counts as broken.", "known_errors": ["We have no measured energy for this sort of ending.", "The crystals' ionisation energies in HSE06, one-shot or self-consistent, against 9 from photoemission on oxides and GaN: 7% off on average (our mark is 10%), and 3 are too large in size; the changes between them are 71% off (mark 50%), and 24 of 27 go the right way. This missed our marks.", "A search with twice the effort, from another seed, found a lower form, by over 0.02 J/m², in 3 of 34 films with an ending or moved ions that keep their phase. The largest gain was 0.09 J/m², or 8% of their mean surface energy.", "The records give the forms so found, but a film with no such start may have missed as much.", "In PBEsol, Quantum ESPRESSO's energies for each area differ from VASP's by 1.1% on average, in 82 of our bare films.", "On average over the 27 of our bare Al2O3 films that had both, one-shot HSE06 differs from self-consistent HSE06 by 0.2% in the energy for each area, +0.06 eV (+0.8%) in the ionisation energy and -0.01 eV (-0.2%) in the gap."], "thickness_at_the_crystal's_density_nm": 1.71, "r²SCAN+rVV10_phase": "Of the 52 bonds that its middle has as cut, it has broken 0, and it has made 0 new. As vectors they lie 0.02 Å from the crystal's. The coordination there is 4.9. So it keeps its phase.", "energies": {"about": "The film's energy over that of its crystal and the gases, for the area of its two faces, so it's their mean. The cell takes up 8 HF and gives off 4 H2O, as free molecules at 0 K.", "surface_energy_J_per_m2": {"r²SCAN+rVV10": -0.435, "r²SCAN": -0.588, "PBEsol": -0.449, "LDA": -0.507, "one-shot HSE06": -0.518}, "the_compound's_usual_phase": "α (corundum, R-3c)", "the_film's_energy_over_that_phase's_crystal_and_the_gases_meV_per_cation": {"r²SCAN+rVV10": 3.2, "r²SCAN": -45.0, "PBEsol": 18.5, "LDA": 42.0, "one-shot HSE06": -42.6}, "its_own_crystal's_part_of_that_meV_per_cation": {"r²SCAN+rVV10": 76.9, "r²SCAN": 54.6, "PBEsol": 94.7, "LDA": 127.8, "one-shot HSE06": 45.1}, "coverage": "6.14 × (O replaced by 2 F) per nm²", "energy_of_the_change_from_the_bare_film_eV": {"for": "each (O replaced by 2 F)", "r²SCAN+rVV10": -1.457, "r²SCAN": -1.408, "PBEsol": -1.199, "LDA": -1.444, "one-shot HSE06": -1.214, "methods_agree_on_the_sign": "yes"}}, "r²SCAN+rVV10_stress": {"about": "The film's stress beyond its crystal's, as the mean of its two faces. It's positive where a face would shrink, and x is along the cell's first axis.", "surface_stress_N_per_m": {"xx": 2.89, "yy": 1.16, "xy": 0.0}}, "levels_eV": {"the_top's_vacuum_over_the_bottom's": {"r²SCAN+rVV10": 0.0, "r²SCAN": 0.0, "PBEsol": 0.0, "LDA": 0.0}, "about_the_edges": "Against the vacuum beside each face. The film's own edges are its last filled and first empty levels, wherever in the film they lie. The crystal's edges are those of the bulk, placed by the mean potential at the middle layers' cations, so they leave out surface states and confinement.", "the_film's_own_edges": {"r²SCAN+rVV10": {"top": {"ionisation_energy": 7.45, "electron_affinity": 2.25}, "bottom": {"ionisation_energy": 7.45, "electron_affinity": 2.25}, "gap": 5.2}, "one-shot HSE06": {"top": {"ionisation_energy": 8.37, "electron_affinity": 2.1}, "bottom": {"ionisation_energy": 8.36, "electron_affinity": 2.09}, "gap": 6.27}}, "the_crystal's_edges": {"r²SCAN+rVV10": {"top": {"ionisation_energy": 7.88, "electron_affinity": 2.32}, "bottom": {"ionisation_energy": 7.88, "electron_affinity": 2.32}, "gap": 5.56}, "one-shot HSE06": {"top": {"ionisation_energy": 8.73, "electron_affinity": 2.16}, "bottom": {"ionisation_energy": 8.73, "electron_affinity": 2.16}, "gap": 6.57}}, "change_in_the_crystal's_ionisation_energy_from_the_bare_film_as_the_faces'_mean": {"r²SCAN+rVV10": 0.85, "one-shot HSE06": 0.85, "methods_agree_on_the_sign": "yes"}}, "r²SCAN+rVV10_structure": {"about": "Coordinations are Hoppe's effective ones, with their weighted bond lengths. An anion's charge is Bader's, with its hydrogens'. A face's anions are those down to 1.2 Å under its outer layer of cations.", "space_group_within_0.05_A": "P1", "its_cut_leaves_two_like_faces": true, "the_crystal": {"coordination": 4.9, "bond_A": 1.85, "bader_charge_e": 2.5, "anions": ["8 O on 3 cations at 1.81 Å, -1.66 e", "4 O on 4 cations at 1.93 Å, -1.68 e"]}, "layers_of_cations_from_the_top": {"coordination": [5.1, 4.8, 4.9, 4.9, 4.8, 5.1], "bond_A": [1.84, 1.846, 1.85, 1.85, 1.846, 1.84], "bader_charge_e": [2.53, 2.51, 2.5, 2.5, 2.51, 2.53]}, "spacings_between_them_A": [3.072, 2.842, 2.878, 2.842, 3.072], "their_changes_from_the_crystal's_percent": [7.1, 0.0, 0.3, 0.0, 7.1], "each_face's_anions_and_any_foreign_ones_inside": {"top": ["4 F on 2 cations at 1.84 Å, -0.88 e", "1 O on 2 cations at 1.70 Å, -1.60 e", "1 O on 3 cations at 1.82 Å, -1.65 e", "2 O on 4 cations at 1.92 Å, -1.67 e"], "bottom": ["4 F on 2 cations at 1.84 Å, -0.88 e", "1 O on 2 cations at 1.70 Å, -1.60 e", "1 O on 3 cations at 1.82 Å, -1.65 e", "2 O on 4 cations at 1.92 Å, -1.67 e"]}, "cell_A": [[5.807, 0.0, 0.0], [0.0, 5.61, 0.0], [0.0, 0.0, 31.2]], "fractional_positions": {"O": "0.4865 0.4793 0.7754; 0.7545 0.1895 0.7204; 0.7513 0.7385 0.7120; 0.2496 0.7557 0.7102; 0.5052 0.9579 0.6554; 0.9960 0.9554 0.6552; 0.5019 0.4985 0.6506; 0.9999 0.4983 0.6503; 0.2507 0.2136 0.5929; 0.7509 0.2146 0.5926; 0.2512 0.7337 0.5907; 0.7505 0.7337 0.5902; 0.5004 0.4482 0.5326; 0.0012 0.4482 0.5326; 0.0012 0.9949 0.5281; 0.5004 0.9953 0.5281; 0.7505 0.2065 0.4719; 0.2511 0.2065 0.4719; 0.7504 0.7536 0.4674; 0.2513 0.7533 0.4674; 0.0005 0.4678 0.4098; 0.5012 0.4679 0.4093; 0.0009 0.9870 0.4075; 0.5007 0.9881 0.4071; 0.2498 0.7034 0.3497; 0.7519 0.7031 0.3494; 0.2459 0.2463 0.3449; 0.7551 0.2438 0.3446; 0.4996 0.4458 0.2898; 0.0012 0.4630 0.2880; 0.0044 0.0120 0.2796; 0.7366 0.7221 0.2246", "F": "0.0412 0.9070 0.7726; 0.4603 0.9325 0.7713; 0.0071 0.4792 0.7712; 0.2460 0.1867 0.7138; 0.4959 0.0149 0.2862; 0.2571 0.7224 0.2288; 0.7102 0.2689 0.2287; 0.2910 0.2946 0.2274", "Al": "0.2633 0.6687 0.7656; 0.7311 0.4714 0.7457; 0.9950 0.9788 0.7158; 0.5063 0.9871 0.7156; 0.2505 0.7028 0.6509; 0.7512 0.7069 0.6500; 0.0001 0.2232 0.6240; 0.5016 0.2244 0.6238; 0.0014 0.7244 0.5590; 0.5003 0.7248 0.5589; 0.2508 0.2382 0.5334; 0.7508 0.2387 0.5333; 0.0010 0.9628 0.4668; 0.5007 0.9636 0.4666; 0.7503 0.4770 0.4411; 0.2514 0.4770 0.4410; 0.7515 0.9773 0.3762; 0.2500 0.9785 0.3760; 0.0012 0.4947 0.3500; 0.5004 0.4990 0.3491; 0.7562 0.2143 0.2844; 0.2449 0.2229 0.2842; 0.9811 0.7302 0.2544; 0.5133 0.5328 0.2344"}}, "notes_on_the_results": {"doubts": ["The bare film that its change counts from lies on another cut of the crystal, so that change includes rearranging the film from one cut to the other."]}, "run_times": ["a crystal's r²SCAN+rVV10 relaxation in VASP, with steps from PET-MAD (10 atoms): 394 s on 16 vCPUs (Intel Xeon).", "a search of the faces with the learned potential PET-MAD, 6 runs (30 to 64 atoms): 105 to 583 s each on 16 vCPUs (AMD EPYC, Intel Xeon).", "a film's r²SCAN+rVV10 relaxation in VASP, with steps from PET-MAD, 8 runs (30 to 64 atoms): 309 to 1,356 s each on 16 vCPUs (AMD EPYC, Intel Xeon).", "relaxations with the learned potential PET-MAD, 3 runs (30 to 64 atoms): 20 to 32 s each on 8 vCPUs (Intel Xeon).", "a film's single points in VASP, in r²SCAN+rVV10, r²SCAN, PBEsol and the LDA, with Bader's charges by critic2, 2 runs (30 to 64 atoms): 259 to 775 s each on 16 vCPUs (AMD EPYC).", "a film's one-shot HSE06 single point in VASP, after one in r²SCAN+rVV10, 2 runs (30 to 64 atoms): 154 to 414 s each on 16 vCPUs (Intel Xeon).", "a crystal's single points in VASP, in r²SCAN+rVV10, r²SCAN, PBEsol and the LDA, with Bader's charges by critic2, 2 runs (10 to 20 atoms): 132 to 187 s each on 16 vCPUs (AMD EPYC).", "a crystal's one-shot HSE06 single point in VASP, after one in r²SCAN+rVV10 (20 atoms): 72 s on 16 vCPUs (Intel Xeon).", "a crystal's one-shot HSE06 single point in VASP, after one in r²SCAN+rVV10, 3 runs (10 atoms): 91 to 212 s each on 8 vCPUs (AMD EPYC).", "a crystal's r²SCAN+rVV10 relaxation in VASP, with steps from PET-MAD (10 atoms): 409 s on 8 vCPUs (AMD EPYC).", "a crystal's single points in VASP, in r²SCAN+rVV10, r²SCAN, PBEsol and the LDA, with Bader's charges by critic2, 2 runs (10 atoms): 132 to 185 s each on 8 vCPUs (AMD EPYC).", "a film's HSE06 single point in VASP, after one in r²SCAN+rVV10 (30 atoms): 613 s on 32 vCPUs (AMD EPYC).", "a crystal's HSE06 single point in VASP, after one in r²SCAN+rVV10 (10 atoms): 283 s on 16 vCPUs (AMD EPYC).", "a molecule's r²SCAN+rVV10 relaxation in VASP, and its single points in the other functionals, 2 runs (2 to 3 atoms): 457 to 496 s each on 16 vCPUs (AMD EPYC)."]}